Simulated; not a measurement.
{"formula": "Y4RhS3", "space_group": "Cmmm", "property": "orbital make-up of the electronic states", "method": {"name": "r²SCAN, with Löwdin's projections of the states", "program": "our DFT code", "known_error": "In our tests on 61 crystals, our DFT code and VASP agreed within 0.05 eV on a centre and 1 point on a share nine times in ten, but another choice of orbitals often changes a share by 10 to 60% of itself, and typically moves a centre by 0.1 eV, or by 0.3 for an early metal's d and 0.7 for a metal's p."}, "notes": ["Our DFT code projects the states on free atoms' orbitals, made orthogonal by Löwdin's method, and our own script averages over energy, so counts and shares are approximate.", "A shell's centre is the mean energy of the middle 80% of its filled states, over all its element's atoms, and its marks are the means around their 10% and 90% points. Its count includes its share of the bonds, so a formally empty shell has one too.", "Energies are from the Fermi level, and states are counted down to −12 eV, or −17 for Y 4d and S 3p. A shell may have gaps between its marks, so its centre is a mean and needn't be a level. Weight in a distant band can pull a mark far out, and the centre too.", "Densities of states are of both spins, and are converged to about 5%, except beside narrow peaks and in dips. Those at the Fermi level are averaged over about 0.1 eV, so beside a steep edge they take in its tail.", "The rest of the states lies in shells that aren't named, such as most elements' outer s, or in no orbital, as between the atoms. Most metals' empty p shells aren't projected on, so their neighbours' counts and shares take in part of that weight.", "The d shell of Y is wide enough to take in part of the neighbours' states, so its weight in the filled states and at the Fermi level can be too high."], "values": {"filled_shells": {"Y 4d": {"electrons_per_atom": 2.0, "centre_eV": null, "lower_mark_eV": null, "upper_mark_eV": -0.2}, "Rh 4d": {"electrons_per_atom": 8.5, "centre_eV": -2.57, "lower_mark_eV": -3.1, "upper_mark_eV": -2.1}, "S 3p": {"electrons_per_atom": 4.7, "centre_eV": -5.07, "lower_mark_eV": -6.1, "upper_mark_eV": -3.9}}, "states_at_the_fermi_level_per_eV_per_atom": 0.61, "mean_states_per_eV_per_atom_in_ranges_from_the_fermi_level": {"−1.5 to 0 eV": 0.26, "−0.3 to 0 eV": 0.65, "0 to 0.3 eV": 0.53, "0 to 1.5 eV": 0.5}, "shares_at_the_fermi_level_percent": {"Y 4d": 76, "Rh 4d": 7, "S 3p": 4, "the rest": 13}, "states_at_the_fermi_level_per_eV_per_atom_of_its_element": {"Y 4d": 0.93, "Rh 4d": 0.33, "S 3p": 0.067}}, "structure": {"cell": {"a": 7.996, "b": 11.259, "c": 3.907}, "sites": [["Y", "4g", 0.2605, 0, 0], ["Y", "4j", 0, 0.2535, 0.5], ["Rh", "2c", 0.5, 0, 0.5], ["S", "2d", 0, 0, 0.5], ["S", "4e", 0.25, 0.25, 0]], "relaxed_in": "r²SCAN", "starting_structure": "a calculated one from the Alexandria database"}, "ground_state": {"method": "r²SCAN", "program": "our DFT code", "energy_above_hull_meV_per_atom": 44, "magnetic_order": "none"}, "notes_on_the_results": {"notes": ["Part of Y 4d lies far down, among the s bands, which pull its lower mark down to −9.3 eV, and can pull its centre too, which comes out at −3.28 eV, so neither is given as a value.", "Within 1.5 eV of the Fermi level the density of states, per eV and atom and averaged over about 0.1 eV, is highest (0.68) at −0.20 eV. It stays above half of that from −0.58 to +0.68 eV. Unaveraged, it is under 0.002, as in a gap or a very light band, from about −1.38 to −0.93 eV."]}, "run_times": {"this_property": ["Our DFT code, r²SCAN single point with density of states (8 atoms, 324 k-points, 1,700-point k-mesh for the density of states): 22 s on 16 vCPUs (AMD EPYC)."]}}